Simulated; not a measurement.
{"formula": "Cu2AuZnAl", "space_group": "P2_1/m", "property": "orbital make-up of the electronic states", "method": {"name": "r²SCAN, with Löwdin's projections of the states", "program": "our DFT code", "known_error": "In our tests on 61 crystals, our DFT code and VASP agreed within 0.05 eV on a centre and 1 point on a share nine times in ten, but another choice of orbitals often changes a share by 10 to 60% of itself, and typically moves a centre by 0.1 eV, or by 0.3 for an early metal's d and 0.7 for a metal's p."}, "notes": ["Our DFT code projects the states on free atoms' orbitals, made orthogonal by Löwdin's method, and our own script averages over energy, so counts and shares are approximate.", "A shell's centre is the mean energy of the middle 80% of its filled states, over all its element's atoms, and its marks are the means around their 10% and 90% points. Its count includes its share of the bonds, so a formally empty shell has one too.", "In our tests against measurement (in arXiv:1505.05245 and arXiv:2007.11150), r²SCAN put the d states of Zn and Cd 1.6 to 3.2 eV too high.", "Energies are from the Fermi level, and states are counted down to −12 eV, or −17 for Zn 3d and Al 3p. A shell may have gaps between its marks, so its centre is a mean and needn't be a level. Weight in a distant band can pull a mark far out, and the centre too.", "Densities of states are of both spins, and are converged to about 5%, except beside narrow peaks and in dips. Those at the Fermi level are averaged over about 0.1 eV, so beside a steep edge they take in its tail.", "These states are calculated without spin–orbit coupling, which would split Au 5d."], "caution": "Some of these results are doubtful; see the notes after them.", "values": {"filled_shells": {"Cu 3d": {"electrons_per_atom": 9.8, "centre_eV": -3.2, "lower_mark_eV": -4.6, "upper_mark_eV": -2.2}, "Au 5d": {"electrons_per_atom": 9.7, "centre_eV": -5.62, "lower_mark_eV": -7.1, "upper_mark_eV": -3.7}, "Zn 3d": {"electrons_per_atom": 10.0, "centre_eV": -7.55, "lower_mark_eV": -7.9, "upper_mark_eV": -6.6}, "Al 3p": {"electrons_per_atom": 2.5, "centre_eV": -3.85, "lower_mark_eV": -7.7, "upper_mark_eV": -0.5}}, "states_at_the_fermi_level_per_eV_per_atom": 0.3, "mean_states_per_eV_per_atom_in_ranges_from_the_fermi_level": {"−1.5 to 0 eV": 0.33, "−0.3 to 0 eV": 0.32, "0 to 0.3 eV": 0.3, "0 to 1.5 eV": 0.26}, "shares_at_the_fermi_level_percent": {"Al 3p": 30, "Cu 3d": 13, "Au 5d": 5, "Zn 3d": 1, "the rest": 52}, "states_at_the_fermi_level_per_eV_per_atom_of_its_element": {"Cu 3d": 0.1, "Au 5d": 0.074, "Zn 3d": 0.008, "Al 3p": 0.45}}, "structure": {"cell": {"a": 6.36, "b": 3.761, "c": 6.485, "beta": 104.57}, "sites": [["Cu", "2e", 0.0069, 0.25, 0.1461], ["Cu", "2e", 0.9669, 0.25, 0.5968], ["Au", "2e", 0.6624, 0.25, 0.8129], ["Zn", "2e", 0.3275, 0.25, 0.4862], ["Al", "2e", 0.2947, 0.25, 0.9022]], "relaxed_in": "r²SCAN", "starting_structure": "a calculated one from the Alexandria database"}, "ground_state": {"method": "r²SCAN", "program": "our DFT code", "energy_above_hull_meV_per_atom": 89, "magnetic_order": "none"}, "notes_on_the_results": {"notes": ["Within 1.5 eV of the Fermi level the density of states, per eV and atom and averaged over about 0.1 eV, is highest (0.36) at −1.20 eV. Within 1.5 eV of the Fermi level it is lowest (0.19) at the upper end of that range.", "The rest of the states lies in shells that aren't named, such as most elements' outer s, or in no orbital, as between the atoms. At the Fermi level it is so large that the named shells are a poor description. Most metals' empty p shells aren't projected on, so their neighbours' counts and shares take in part of that weight."]}, "run_times": {"this_property": ["Our DFT code, r²SCAN single point with density of states (10 atoms, 360 k-points, 2,178-point k-mesh for the density of states): 74 s on 16 vCPUs (Intel Xeon)."]}}